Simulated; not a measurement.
{"formula": "SrO3", "space_group": "Aea2", "property": "refractive index and optical absorption", "method": {"name": "r²SCAN by independent particles, moved to HSE06's gap, without excitons, local fields, phonons or spin–orbit coupling", "program": "dft", "known_error": "In our tests on 54 crystals with direct gaps over 1.2 eV, it missed the refractive index measured below the gap by 3% on average, while Abbe numbers were about a quarter too high, and absorption near the edge was often only half the measured."}, "notes": ["Coordinates of k are in the reciprocal axes of the conventional cell.", "The remaining notes are on the crystal's structure and ground state.", "The gap in r²SCAN is typically 20 to 30% too narrow, by our tests."], "values": {"refractive_index_at_long_wavelengths": 1.68, "electronic_permittivity": 2.81, "refractive_index_at_589_nm": 1.7, "refractive_index_at_589_nm_by_polarisation": {"along a": 1.68, "along b": 1.74, "along c": 1.66}, "birefringence_at_long_wavelengths": 0.074, "birefringence_at_589_nm": 0.079, "abbe_number": 51, "onset_of_direct_absorption_at_1_per_μm_eV": 5.0, "onset_above_band_gap_eV": 0.52, "onset_of_direct_absorption_at_10_per_μm_eV": 5.69, "direct_absorption_at_589_nm_per_μm": 0, "efficiency_of_an_ideal_solar_cell_0.5_μm_thick_by_direct_absorption_percent": 0.0}, "structure": {"cell": {"a": 5.869, "b": 6.527, "c": 5.952}, "sites": [["Sr", "4a", 0, 0, 0], ["O", "4a", 0, 0, 0.4729], ["O", "8b", 0.1201, 0.1431, 0.6168]], "relaxed_in": "r²SCAN", "starting_structure": "a calculated one, made by putting other elements into a structure from the Materials Project or the Crystallography Open Database and relaxing it with the learned potential PET-OMat"}, "ground_state": {"method": "r²SCAN", "program": "dft", "energy_above_hull_meV_per_atom": 71, "magnetic_order": "none"}, "notes_on_the_results": {"notes": ["Every transition is moved up by 1.60 eV, which makes the least direct gap 4.48 eV, as in HSE06. That is also its band gap.", "The transition across r²SCAN's least direct gap, at the zone-boundary point k = (0, 1, 0), is forbidden or nearly so: its Kane energy 2|p|²/m is under 0.01 eV. No transition at that point up to 3.0 eV higher has a mean Kane energy of 1 eV.", "Direct absorption that is under 1 per μm, but can still matter in a thick piece, begins at the least direct gap of 4.48 eV.", "Some polarisation reaches 1 per μm at 4.91 eV, and at 5.09 eV all of them do, a spread of 0.18 eV. By axis, it is first reached at 4.91 eV along a, 5.09 eV along b and 5.01 eV along c.", "Up to 11 eV, the mean ε₂, smoothed, has peaks of 0.74 at 5.8 eV, 2.5 at 7.3 eV and 2.8 at 9.1 eV.", "The onsets share the error of HSE06's gap. In our tests on crystals other than halides to which it gave 4 to 6 eV, HSE06 missed 14 measured band gaps by 0.4 eV on average, nearly always too narrow, and 28 edges of absorption by as much, either way."]}, "run_times": {"this_property": ["HSE06 single point (8 atoms, 108 k-points): 20 s on 16 vCPUs (AMD EPYC).", "r²SCAN single point with independent-particle optics, 2 runs (8 atoms, 150 k-points): 22 s (1 k-point for the optics, 24 empty bands) and 3.4 min (35 empty bands) on 4 vCPUs (Intel Xeon).", "Together these used 20 vCPU-minutes."]}}